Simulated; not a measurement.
{"formula": "Ca3GeN3", "space_group": "R-3", "property": "lattice thermal conductivity", "of": {"temperature_K": 600}, "method": {"name": "the phonons' Boltzmann equation with three-phonon, four-phonon and isotope scattering, and wave-like tunnelling between branches, on forces from r²SCAN", "program": "The DFT code, phono3py 4.13 and FourPhonon 1.3, with our own scripts for the force constants", "known_error": "In our test of r²SCAN near 300 K on 44 crystals that are bonded in three dimensions, it lay typically 13% above single crystals' measured values and 50% above polycrystals', and one in ten was off by a factor of 2."}, "notes": ["The crystal is taken as perfectly ordered, and any mixing of its elements on one kind of site, as in a solid solution, would usually lower the conductivity, and greatly if their masses differ widely.", "The conductivity is a mean over directions, for the perfect lattice as it is at 0 K, whether or not that survives to this temperature.", "The force constants were fitted to the forces in 100 randomly displaced supercells, with Born charges found by perturbation theory with r²SCAN.", "The strongest bonds set the cubic forces' share, which says little of a loosely held atom.", "The carriers' medians are weighted by the heat that each mode carries, and that of the free path needn't be the product of the other two. These medians follow whichever modes still carry the heat, so more scattering can raise them.", "Branches are counted from the lowest at each wavevector.", "The phonons' mesh has 375 wavevectors, and a listed mode's share of the heat is that of all its equivalent wavevectors together. The modes nearest Γ also stand for the longer waves that the mesh misses, so their shares, and those of the lowest frequencies, depend on the mesh.", "Tunnelling between branches is in the conductivity, and is left out of the shares of the heat and of the medians.", "The grains' walls are taken to scatter every phonon. The values by axis within one grain have the bulk crystal's tunnelling.", "Wavevectors q are in the reciprocal axes of the conventional cell."], "values": {"conductivity_W_per_m_K": 3.5, "conductivity_by_axis_W_per_m_K": {"a": 3.6, "b": 3.6, "c": 3.2}, "isotopically_pure_conductivity_W_per_m_K": 3.5, "conductivity_in_100_nm_grains_W_per_m_K": 2.7, "conductivity_by_axis_within_one_100_nm_grain_W_per_m_K": {"a": 2.8, "b": 2.8, "c": 2.6}, "frequency_below_which_heat_is_carried_in_100_nm_grains_cm-1": {"50%": 82, "90%": 209}, "percent_of_heat_by_the_lowest_three_branches_in_100_nm_grains": 77, "lattice_thermal_diffusivity_mm2_per_s": 1.4, "isochoric_heat_capacity_MJ_per_m3_K": 2.43, "heat_carriers": {"median_free_path_nm": 21, "median_speed_km_per_s": 3.7, "median_lifetime_ps": 5.0, "percent_of_heat_capacity_that_carries_half_the_heat": 0.68}, "frequency_below_which_heat_is_carried_cm-1": {"50%": 71, "90%": 191}, "percent_of_heat_by_frequency_cm-1": {"0 to 50": 28, "50 to 75": 29, "75 to 100": 15, "100 to 125": 10, "125 to 150": 3, "150 to 175": 2, "175 to 200": 3, "200 to 225": 3, "225 to 250": 1, "over 250": 4}, "percent_of_heat_by_branch": {"1": 25, "2": 33, "3": 25, "4": 2, "5": 1, "6": 1, "7 to 42": 14}, "modes_that_carry_the_most_heat": [{"branch": 2, "at": "q = (1/5, 0, 0)", "equivalent_wavevectors": 6, "frequency_cm-1": 36, "speed_km_per_s": 4.3, "lifetime_ps": 24, "percent_of_heat": 8.3}, {"branch": 3, "at": "q = (1/5, 0, 0)", "equivalent_wavevectors": 6, "frequency_cm-1": 57, "speed_km_per_s": 6.6, "lifetime_ps": 8.1, "percent_of_heat": 6.5}, {"branch": 1, "at": "q = (0, 1/5, 1/5)", "equivalent_wavevectors": 6, "frequency_cm-1": 42, "speed_km_per_s": 3.6, "lifetime_ps": 20, "percent_of_heat": 4.1}, {"branch": 3, "at": "q = (1/5, 0, 1/5)", "equivalent_wavevectors": 6, "frequency_cm-1": 71, "speed_km_per_s": 6.2, "lifetime_ps": 6.3, "percent_of_heat": 3.7}, {"branch": 1, "at": "q = (1/5, 0, 1/5)", "equivalent_wavevectors": 6, "frequency_cm-1": 42, "speed_km_per_s": 3.6, "lifetime_ps": 16, "percent_of_heat": 3.2}, {"branch": 3, "at": "q = (0, 0, 1/5)", "equivalent_wavevectors": 2, "frequency_cm-1": 45, "speed_km_per_s": 6.1, "lifetime_ps": 15, "percent_of_heat": 3.1}, {"branch": 2, "at": "q = (0, 1/5, 1/5)", "equivalent_wavevectors": 6, "frequency_cm-1": 43, "speed_km_per_s": 3.8, "lifetime_ps": 12, "percent_of_heat": 2.8}, {"branch": 3, "at": "q = (0, 1/5, 1/5)", "equivalent_wavevectors": 6, "frequency_cm-1": 73, "speed_km_per_s": 6.1, "lifetime_ps": 4.1, "percent_of_heat": 2.3}], "heat_capacity_weighted_anharmonic_linewidth_percent_of_frequency": 3.7, "cubic_forces_at_classical_thermal_displacements_percent_of_harmonic": 23, "four_phonon_percent_of_heat_carrying_phonons_scattering": 8, "tunnelling_percent_of_conductivity": 15}, "structure": {"cell": {"a": 9.176, "c": 9.289}, "sites": [["Ca", "18f", 0.047, 0.2783, 0.1755], ["Ge", "6c", 0, 0, 0.3695], ["N", "18f", 0.0426, 0.2143, 0.6951]], "relaxed_in": "r²SCAN", "starting_structure": "a calculated one from the Open Quantum Materials Database"}, "ground_state": {"method": "r²SCAN", "program": "dft", "energy_above_hull_meV_per_atom": 0, "magnetic_order": "none"}, "notes_on_the_results": {"notes": ["The conductivity would be 7% higher without four-phonon scattering, and unchanged in the relaxation-time approximation.", "Our own correction for the longest sound waves, which phono3py's mesh samples poorly, gives 14% of the conductivity.", "Tunnelling isn't calculated again for the mean values without four-phonon scattering, with one isotope of each element and in grains, but is held at 0.52 W/(m K).", "By the fitted force constants, the lowest optical mode at Γ is 144 cm⁻¹, moving the atoms mostly perpendicular to c, with 90% of its kinetic energy on Ca; and the lowest mode of the waves that double the cell, at q = (1/2, 0, 1/2), is 81 cm⁻¹, with 43% of its kinetic energy on Ge, 40% on Ca and 17% on N.", "A separate calculation of its harmonic spectrum, by frozen waves, found no imaginary mode at its own wavevectors.", "The remaining notes are on the crystal's structure and ground state.", "At its size, the gap in r²SCAN is typically 20 to 40% too narrow, by our tests, and can be under half the real one."]}, "run_times": {"this_property": ["Drawing of randomly displaced supercells: 2 s on 4 vCPUs (AMD EPYC).", "r²SCAN single point, 94 runs: from 9 s (56 atoms, 2×2×2 k-mesh) to 36 s (70 atoms, 16 k-points) on 16 vCPUs, summing to 25 min.", "r²SCAN single point, 10 runs (42 atoms): from 22 s to 28 s (both of those: 2×2×2 k-mesh) on 4 vCPUs (AMD EPYC), summing to 4.2 min.", "r²SCAN DFPT permittivity and Born charges with their ground state (14 atoms, 5×5×5 k-mesh, further k-points of its own for the field's response): 34 s on 16 vCPUs (AMD EPYC).", "phono3py and FourPhonon, phonon Boltzmann transport with three-phonon scattering and randomly sampled four-phonon processes, after a fit of force constants to given forces (14 atoms, 375 three-phonon q-points): 3.8 min on 16 vCPUs (AMD EPYC).", "Together these used 8.0 vCPU-hours."]}}